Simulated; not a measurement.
{"formula": "FeP4O12", "space_group": "Pnma", "property": "magnetic ground state among collinear orders", "method": {"name": "r²SCAN+U (U = 2.5 eV on Fe)", "program": "dft", "known_error": "On oxides and halides with a U in our tests, it told rightly whether a magnet has a net moment or is an antiferromagnet in 158 of 184, missed measured ordered moments by 0.3 μB on average, and gave an order to 10 of 11 that really have none. Its competing phases and elements may have used any of our builds. Put on one zero, their energies agreed within 0.13 meV per atom in nine of ten, but about one magnetic run in fifty ended in another state."}, "notes": ["The moments are spins alone, and a site's is that within a sphere whose radius is about 0.4 of its atom's shortest bond.", "A label such as O1 counts that element's sites, in the structure's order.", "In our tests on oxides, the gap in r²SCAN with a U missed measured ones by 0.5 eV on average, and was about as often too wide as too narrow."], "caution": "Some of these results are doubtful; see the notes after them.", "values": {"magnetic_order": "antiferromagnetic", "kind_of_order_is_decided_in_this_method": true, "net_moment_μB_per_formula_unit": 0.0, "site_moments_μB": {"Fe": [4.12, -4.12], "O1": [0.05, -0.05], "O2": [0.38, -0.38], "O3": [0.35, -0.35], "O4": [0.06, -0.06], "O5": [0.06, -0.06], "O6": [0.06, -0.06]}, "list_of_orders": [{"order": "the ground state's order (spins opposed in all of the Fe–Fe pairs at 4.73 Å and half at 6.21 Å)", "energy_meV_per_magnetic_atom": -4.1}, {"order": "spins opposed in none of the Fe–Fe pairs at 4.73 Å and all at 6.21 Å", "energy_meV_per_magnetic_atom": -1.1}, {"order": "spins opposed in half of the Fe–Fe pairs at 4.73 Å and none at 6.21 Å", "energy_meV_per_magnetic_atom": -0.5}, {"order": "spins opposed in half of the Fe–Fe pairs at 4.73 Å and half at 6.21 Å", "energy_meV_per_magnetic_atom": -0.3}, {"order": "parallel spins", "energy_meV_per_magnetic_atom": 0}]}, "structure": {"cell": {"a": 9.29, "b": 9.068, "c": 10.259}, "sites": [["Fe", "4c", 0.0141, 0.25, 0.2067], ["P", "4c", 0.2336, 0.25, 0.4837], ["P", "4c", 0.3081, 0.25, 0.8884], ["P", "8d", 0.2088, 0.5489, 0.6094], ["O", "4c", 0.1297, 0.25, 0.3733], ["O", "4c", 0.152, 0.25, 0.8511], ["O", "4c", 0.39, 0.25, 0.7631], ["O", "4c", 0.3899, 0.25, 0.452], ["O", "8d", 0.1071, 0.5884, 0.7158], ["O", "8d", 0.1379, 0.0939, 0.1246], ["O", "8d", 0.1468, 0.6128, 0.474], ["O", "8d", 0.1935, 0.1205, 0.5818]], "relaxed_in": "r²SCAN+U (U = 2.5 eV on Fe)", "starting_structure": "a calculated one from the Alexandria database"}, "ground_state": {"method": "r²SCAN+U", "program": "dft", "energy_above_hull_meV_per_atom": 88}, "notes_on_the_results": {"notes": ["By their coarse meshes of k-points, the list's energies can be several meV off.", "Spins are opposed in all of the Fe–Fe pairs at 4.73 Å and in half at 6.21 Å.", "This is the lowest state found from ten collinear starts. The list's distances and energies, per Fe, are from rougher runs with fewer k-points, on the structure relaxed from parallel spins. With the full k-points, and relaxed only where that promised a gain, this state lies 4.1 meV per Fe below parallel spins. Relaxing this order promised next to no gain, so its structure is the one to which the parallel start relaxed. The list leaves out further states, from 0.0 up."]}}